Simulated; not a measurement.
{"formula": "Na3TiCl6", "space_group": "P2_1/c", "property": "a calculation that gave no result", "of": {"calculation": "magnetocrystalline anisotropy", "settings": {"functional": "r2SCAN", "self-consistent": false}}, "method": {"name": "magnetocrystalline anisotropy, for the crystal as relaxed in r²SCAN+U (U = 1.4 eV on Ti)", "program": "dft"}, "notes": ["The remaining notes are on the crystal's structure and ground state.", "In our tests on five chlorides and bromides, the gap in r²SCAN with a U was up to 1.5 eV too narrow.", "r²SCAN+U can choose the wrong magnetic order, or give one to a crystal that really has none.", "A U can give moments to a compound with one d electron that really has none, as it does the metal SrVO₃, and VO₂, whose ions really pair."], "caution": "The crystal's structure or ground state is in some doubt; see the notes after the results.", "structure": {"cell": {"a": 6.637, "b": 7.084, "c": 11.769, "beta": 123.78}, "sites": [["Na", "2a", 0, 0, 0], ["Na", "4e", 0.2099, 0.0857, 0.7445], ["Ti", "2d", 0.5, 0, 0.5], ["Cl", "4e", 0.1343, 0.1775, 0.4356], ["Cl", "4e", 0.2665, 0.7074, 0.4295], ["Cl", "4e", 0.4057, 0.0509, 0.2696]], "relaxed_in": "r²SCAN+U (U = 1.4 eV on Ti)", "starting_structure": "a calculated one from the Materials Project"}, "ground_state": {"method": "r²SCAN+U", "program": "dft", "energy_above_hull_meV_per_atom": 2, "magnetic_order": "ferromagnetic", "kind_of_order_is_decided_in_this_method": false}, "notes_on_the_results": {"notes": ["The anisotropy is not settled, since second variation couldn't be solved, and self-consistent runs alone aren't made for an order of so low a symmetry. The finest k-mesh has 36 points, with a smearing of 0.05 eV.", "The remaining notes are on the crystal's structure and ground state.", "The magnetic order is undecided, since the lowest states are too close to rank with confidence.", "The gap depends on the order: in r²SCAN+U and on the same k-points, another state, with opposed spins and no net moment, has a gap that is 0.12 eV wider."]}, "run_times": {"this_calculation": ["r²SCAN single point with force-theorem magnetic anisotropy, stopped by an error (20 atoms, 24 k-points, spin-polarised): 58 s on 16 vCPUs (AMD EPYC).", "r²SCAN single point (20 atoms, 24 k-points, spin-polarised): 96 s on 4 vCPUs (AMD EPYC).", "r²SCAN single point (20 atoms, 36 k-points, spin-polarised): 41 s on 16 vCPUs (AMD EPYC).", "pymatgen, Ewald sums of magnetic dipoles: 1 s on 4 vCPUs (AMD EPYC).", "Together these used 33 vCPU-minutes."]}}